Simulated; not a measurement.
{"formula": "Na2BiSbSe4", "space_group": "I-4m2", "property": "orbital make-up of the electronic states", "method": {"name": "r²SCAN+rVV10, with Löwdin's projections of the states", "program": "our DFT code", "known_error": "In our tests on 61 crystals, our DFT code and VASP agreed within 0.05 eV on a centre and 1 point on a share nine times in ten, but another choice of orbitals often changes a share by 10 to 60% of itself, and typically moves a centre by 0.1 eV, or by 0.3 for an early metal's d and 0.7 for a metal's p."}, "notes": ["Our DFT code projects the states on free atoms' orbitals, made orthogonal by Löwdin's method, and our own script averages over energy, so counts and shares are approximate.", "A shell's centre is the mean energy of the middle 80% of its filled states, over all its element's atoms, and its marks are the means around their 10% and 90% points. Its count includes its share of the bonds, so a formally empty shell has one too.", "Energies are from the valence-band top, and states are counted down to −17 eV. A shell may have gaps between its marks, so its centre is a mean and needn't be a level. Weight in a distant band can pull a mark far out, and the centre too.", "The shares of the highest filled and the lowest empty state are means over any states that are degenerate with them. Those within 0.3 eV can differ, since a flatter band nearby can outweigh that state.", "The rest of the states lies in shells that aren't named, such as most elements' outer s, or in no orbital, as between the atoms. Most metals' empty p shells aren't projected on, so their neighbours' counts and shares take in part of that weight.", "These states are calculated without spin–orbit coupling, which would split Bi 6p, Sb 5p and Se 4p, and could mix or swap the make-up of the band edges.", "The remaining notes are on the crystal's structure and ground state.", "Without spin–orbit coupling, the gap in r²SCAN+rVV10 of a compound of Pb, Bi or Po can be far wider than the real one, as it is in PbTe and Bi₂Te₃.", "With spin–orbit coupling a gap in r²SCAN+rVV10 is usually too narrow, so it needn't be nearer the real one than the gap without."], "values": {"filled_shells": {"Bi 6s": {"electrons_per_atom": 1.9, "centre_eV": -10.79, "lower_mark_eV": -14.0, "upper_mark_eV": -4.2}, "Bi 6p": {"electrons_per_atom": 2.3, "centre_eV": null, "lower_mark_eV": null, "upper_mark_eV": -2.2}, "Sb 5s": {"electrons_per_atom": 1.9, "centre_eV": -8.71, "lower_mark_eV": -12.7, "upper_mark_eV": -1.7}, "Sb 5p": {"electrons_per_atom": 2.4, "centre_eV": null, "lower_mark_eV": null, "upper_mark_eV": -1.9}, "Se 4p": {"electrons_per_atom": 4.8, "centre_eV": -2.44, "lower_mark_eV": -5.0, "upper_mark_eV": -1.1}}, "shares_within_0.3_eV_of_the_valence_band_top_percent": {"Se 4p": 62, "Sb 5s": 16, "Sb 5p": 13, "Bi 6s": 3, "Bi 6p": 2, "the rest": 4}, "shares_within_0.3_eV_of_the_conduction_band_bottom_percent": {"Sb 5p": 47, "Bi 6p": 29, "Se 4p": 11, "Sb 5s": 1, "the rest": 12}, "shares_of_the_highest_filled_state_percent": {"Se 4p": 66, "Sb 5s": 18, "Bi 6p": 7, "Bi 6s": 5, "Sb 5p": 1, "the rest": 3}, "shares_of_the_lowest_empty_state_percent": {"Sb 5p": 80, "Se 4p": 9, "the rest": 11}}, "structure": {"cell": {"a": 5.815, "c": 11.959}, "sites": [["Na", "2a", 0, 0, 0], ["Na", "2c", 0, 0.5, 0.25], ["Bi", "2b", 0, 0, 0.5], ["Sb", "2d", 0, 0.5, 0.75], ["Se", "4e", 0, 0, 0.2549], ["Se", "4f", 0, 0.5, 0.5114]], "relaxed_in": "r²SCAN+rVV10", "starting_structure": "a calculated one from the Alexandria database"}, "ground_state": {"method": "r²SCAN+rVV10", "program": "our DFT code", "energy_above_hull_meV_per_atom": 36, "magnetic_order": "none"}, "notes_on_the_results": {"notes": ["Part of Bi 6p lies far down, among the s bands, which pull its lower mark down to −11.6 eV, and can pull its centre too, which comes out at −4.51 eV, so neither is given as a value.", "Part of Sb 5p lies far down, among the s bands, which pull its lower mark down to −10.8 eV, and can pull its centre too, which comes out at −4.32 eV, so neither is given as a value."]}, "run_times": {"this_property": ["Our DFT code, r²SCAN+rVV10 single point with density of states (8 atoms, 6×6×6 k-mesh, 11×11×11 k-mesh for the density of states): 20 s on 16 vCPUs (Intel Xeon)."]}}